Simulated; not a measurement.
{"formula": "Ba2PtCu", "space_group": "P2_1/m", "property": "Bader charges", "method": {"name": "r²SCAN, with Bader's analysis of the density", "program": "our DFT code", "known_error": "In our tests on over 100 crystals, our DFT code's and VASP's mean charges of an element differed by 0.01 e in the median, and by about 0.3 e at most, in perchlorates, where our DFT code's match a calculation with all the electrons."}, "notes": ["A Bader charge is not an oxidation state: in a salt it's usually smaller, and in an alloy it also counts how the atoms share the space.", "Our own script averages the atoms' charges, and gives any maximum of the density on a bond between two like atoms of a non-metal or metalloid to those atoms.", "Electrons between the atoms, as in an electride, count as an atom's unless the density has a maximum there.", "The values leave out spin–orbit coupling."], "caution": "The crystal's structure or ground state is in some doubt; see the notes after the results.", "structure": {"cell": {"a": 6.426, "b": 4.538, "c": 9.043, "beta": 110.83}, "sites": [["Ba", "2e", 0.1989, 0.25, 0.4267], ["Ba", "2e", 0.7155, 0.25, 0.9341], ["Pt", "2e", 0.1653, 0.25, 0.7787], ["Cu", "2e", 0.6659, 0.25, 0.2765]], "relaxed_in": "r²SCAN", "starting_structure": "a guess, made by putting other elements into a known structure and scaling its cell"}, "values": {"mean_charges_e": {"Ba": 1.13, "Pt": -1.57, "Cu": -0.69}, "mean_basin_volumes_Å3": {"Ba": 30.6, "Pt": 35.4, "Cu": 26.7}}, "ground_state": {"method": "r²SCAN", "program": "our DFT code", "energy_above_hull_meV_per_atom": 68, "magnetic_order": "none"}, "notes_on_the_results": {"notes": ["The remaining notes are on the crystal's structure and ground state.", "Another structure of this formula, one from Alexandria in space group R3m, lies 19 meV per atom below the crystal."]}, "run_times": {"this_property": ["Our DFT code, r²SCAN single point with Bader charges (8 atoms, 336 k-points): 8 s on 16 vCPUs (AMD EPYC)."]}}